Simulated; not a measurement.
{"formula": "C5H3N3", "space_group": "P2_12_12_1", "property": "lattice thermal conductivity", "of": {"temperature_K": 300}, "method": {"name": "the phonons' Boltzmann equation with three-phonon, four-phonon and isotope scattering, and wave-like tunnelling between branches, on forces from r²SCAN+rVV10", "program": "The DFT code, phono3py 4.13 and FourPhonon 1.3, with our own scripts for the force constants", "known_error": "In our tests near 300 K, some in PBEsol, crystals that were too anharmonic for this method or had imaginary modes came out at 0.3 to 4 times the measured value."}, "notes": ["An element's sites are numbered in the order in which the structure lists them.", "Wavevectors q are in the reciprocal axes of the conventional cell.", "The remaining notes are on the crystal's structure and ground state.", "In a crystal of molecules, the gap in r²SCAN+rVV10 was typically 35 to 45% narrower than by G₀W₀ in our tests."], "caution": "Some of these results are doubtful; see the notes after them.", "structure": {"cell": {"a": 3.696, "b": 8.033, "c": 15.639}, "sites": [["C", "4a", 0.0474, 0.0846, 0.4002], ["C", "4a", 0.0533, 0.5278, 0.4178], ["C", "4a", 0.1163, 0.258, 0.3821], ["C", "4a", 0.1463, 0.5541, 0.7909], ["C", "4a", 0.2363, 0.5733, 0.3439], ["H", "4a", -0.0469, 0.6205, 0.4623], ["H", "4a", -0.0001, 0.5275, 0.7323], ["H", "4a", 0.214, 0.2977, 0.8285], ["N", "4a", -0.0094, 0.9444, 0.4094], ["N", "4a", -0.0087, 0.3689, 0.4378], ["N", "4a", 0.2052, 0.7143, 0.8092]], "relaxed_in": "r²SCAN+rVV10", "starting_structure": "a measured one from the Crystallography Open Database"}, "values": {"conductivity_W_per_m_K": null}, "ground_state": {"method": "r²SCAN+rVV10", "program": "dft", "energy_above_hull_meV_per_atom": 335, "magnetic_order": "none"}, "notes_on_the_results": {"notes": ["The conductivity isn't settled, since the calculation gives its phonons a mean width of 27.2% of their frequencies, counting none as over 100%, which is too wide for the method, whose limit is 8%. That width may be the method's error, since the crystal has stiff bonds, with phonons up to 3230 cm⁻¹, and where such bonds swing, as in a molecular ion, this method can overstate four-phonon scattering. Without four-phonon scattering, whose calculated rates are unsure once they are so high, the mean width would be 3.3%. The fitted force constants give no imaginary phonon.", "Much of the heat would pass by tunnelling between modes, which this method overestimates in a crystal of weakly bound layers, chains or molecules. The solution itself came to 1.86 W/(m K), as a mean over directions. That and the figures below may be far off, and count as no values. In our tests, crystals that were too anharmonic mostly came out at 0.4 to 0.9 times their measured conductivities, but CuI at 4 times. The force constants were fitted to the forces in 70 randomly displaced supercells, with Born charges found by perturbation theory with r²SCAN.", "By direction, the solution came to 0.77 W/(m K) along a, 3.31 along b and 1.50 along c. The lowest isn't settled, since much of it is tunnelling between modes, which this method overestimates across weakly bound layers or chains. The middle principal value, 1.50, may be too high, since 86% of it is tunnelling between modes, which this method overestimates across weakly bound chains or molecules.", "The heat capacity is 1.63 MJ/(m³ K). In displacements as large as classical thermal motion's, the cubic forces are 13% of the harmonic ones. The strongest bonds set that figure, which says little of a loosely held atom. Over all the modes, most of which carry little heat, the phonons' widths are on average 27.2% of their frequencies, and would be 3.3% without four-phonon scattering. Four-phonon collisions make 41% of the scattering of those that carry the heat.", "Half of the heat is carried by phonons below 34 cm⁻¹, and nine tenths below 76, in a spectrum that reaches 3230 and whose widest gap runs from 2302 to 3169. Half is carried by free paths of over 3.8 nm, in modes that hold 1.0% of the heat capacity. Half is carried by phonons that are faster than 1.7 km/s, and half by those that live longer than 2.0 ps. These medians follow whichever modes still carry the heat, so more scattering can raise them.", "By frequency, 15% of the heat is carried below 20 cm⁻¹, and from there, in steps of 10 cm⁻¹, the shares are 19, 26, 15, 7, 7, 3, 3 and 2%, with 3% above 100. By branch, counted from the lowest at each wavevector, the first 6 carry 28, 20, 18, 8, 7 and 3%, and the other 126 together 15%.", "These are the 8 modes with the largest shares of the heat on this mesh of 81 wavevectors, each with its number of equivalent wavevectors, its frequency, speed and lifetime, and their joint share: branch 1 at q = (1/9, 1/3, 1/3), ×8, 34 cm⁻¹, 1.8 km/s, 2.5 ps, 6.3%; branch 3 at q = (1/9, 0, 0), ×2, 32 cm⁻¹, 3.0 km/s, 3.4 ps, 6.2%; branch 1 at q = (1/9, 0, 1/3), ×4, 19 cm⁻¹, 1.6 km/s, 5.3 ps, 4.7%; branch 5 at q = (1/9, 0, 1/3), ×4, 46 cm⁻¹, 3.4 km/s, 1.2 ps, 4.7%; branch 2 at q = (0, 0, 1/3), ×2, 19 cm⁻¹, 2.4 km/s, 5.9 ps, 4.5%; branch 2 at q = (1/9, 0, 1/3), ×4, 21 cm⁻¹, 1.7 km/s, 4.4 ps, 4.2%; branch 3 at q = (0, 0, 1/3), ×2, 25 cm⁻¹, 3.2 km/s, 2.9 ps, 3.7%; branch 1 at q = (1/9, 0, 0), ×2, 11 cm⁻¹, 1.00 km/s, 14 ps, 3.0%. The modes nearest Γ also stand for the longer waves that the mesh misses, so their shares, and those of the lowest frequencies, depend on the mesh. The four-phonon rates are sampled at random, so the lifetime and share of a mode that is scattered mostly that way can be far off.", "It would be 13% higher without four-phonon scattering, the same with one isotope of each element, and the same by relaxation times. Tunnelling between modes gives 90% of it, or 1.7 W/(m K), which is left out of the shares of the heat above. In grains of 100 nm, whose walls scatter every phonon, it is 1.85 W/(m K), or 99% as much. That includes 1.7 W/(m K) of tunnelling, which was calculated again with the walls' scattering added to the modes' widths. Of the heat in those grains, tunnelling aside, half is carried below 35 cm⁻¹ and nine tenths below 78, and the lowest three branches carry 65%. Tunnelling isn't calculated again for the mean values without four-phonon scattering and with one isotope of each element, but is held at 1.7 W/(m K).", "By the fitted force constants, the lowest optical mode at Γ is 40 cm⁻¹, with 60% of its kinetic energy on C (17% on C4 and 17% on C5) and 36% on N (15% on N3 and 14% on N1); and the lowest mode of the waves that double the cell, at q = (0, 0, 1/2), is 25 cm⁻¹, with 57% of its kinetic energy on C (12% on C2 and 12% on C3) and 40% on N (14% on N2 and 13% on N3). Under 40 cm⁻¹ the fit can be off by tens of cm⁻¹, and can hide a weak instability. A mode can be low because its atoms are heavy, so these shares needn't show which atom is held most loosely.", "At 300 K its phonons are strongly damped. Heat then also shifts their frequencies, which is left out, and can change the value by a third or more. The widths and the four-phonon share may be too high, and the conductivity too low, since the crystal has stiff bonds, with phonons up to 3230 cm⁻¹, and where such bonds swing, as in a molecular ion, this method can overstate four-phonon scattering. Hydrogen's zero-point motion is large, and its effect on the force constants is left out. In our test, r²SCAN gave LiH 1.5 times its measured conductivity, and NaH 3 times a pressed pellet's.", "In its harmonic spectrum, by frozen waves, a mode at Γ or on the zone's boundary is too soft, beside the calculation's noise, to be sure of its frequency or that it's real.", "The remaining notes are on the crystal's structure and ground state.", "Its volume ends 10% smaller and its cell's a ends 7% shorter than in the measured structure from which it began. The calculation leaves out thermal and zero-point expansion."]}, "run_times": {"this_property": ["Drawing of randomly displaced supercells: 6 s on 4 vCPUs (Intel Xeon).", "r²SCAN+rVV10 single point, 74 runs: from 7 s (132 atoms, 4 k-points) to 44 s (220 atoms, 2 k-points) on 16 vCPUs, summing to 22 min.", "r²SCAN DFPT permittivity and Born charges with their ground state (44 atoms, 20 k-points, further k-points of its own for the field's response): 28 s on 16 vCPUs (Intel Xeon).", "phono3py and FourPhonon, phonon Boltzmann transport with three-phonon scattering and randomly sampled four-phonon processes, after a fit of force constants to given forces (44 atoms, 81 three-phonon q-points): 15 min on 16 vCPUs (Intel Xeon).", "Together these used 9.9 vCPU-hours."]}}